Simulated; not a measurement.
{"formula": "BaGe2Br6", "space_group": "C2/m", "property": "refractive index and optical absorption", "method": {"name": "r²SCAN+rVV10 by independent particles, moved to HSE06's gap, without excitons, local fields, phonons or spin–orbit coupling", "program": "dft", "known_error": "In our tests on 54 crystals with direct gaps over 1.2 eV, it missed the refractive index measured below the gap by 3% on average, while Abbe numbers were about a quarter too high, and absorption near the edge was often only half the measured."}, "notes": ["Local fields would lower the index and the absorption most for light polarised perpendicular to its layers. In our tests on four layered semiconductors, that index less the one within the layers was 0.2 to 0.6 too high, so a large birefringence may be half the real one, and a small one many times too small or of the wrong sign.", "The onsets share the error of HSE06's gap. In our tests on 31 oxides and halides of Zn, Cd, Ga, In, Ge, Sn or Sb, HSE06's gap was nearly always narrower than the measured one, by 0.55 eV on average.", "If this is a halide perovskite, its gap with the coupling is far too narrow: in our tests by 0.5 eV with germanium, and in static cubic cells by 1.1 to 2.1 with tin and 1.5 with lead.", "Coordinates of k are in the reciprocal axes of the conventional cell.", "The remaining notes are on the crystal's structure and ground state.", "The gap of a halide in r²SCAN+rVV10 is typically 25 to 35% too narrow, by our tests."], "structure": {"cell": {"a": 12.714, "b": 5.544, "c": 10.123, "beta": 122.12}, "sites": [["Ba", "2a", 0, 0, 0], ["Ge", "4i", 0.2018, 0, 0.6749], ["Br", "4i", 0.01, 0, 0.6835], ["Br", "4i", 0.2807, 0, 0.3304], ["Br", "4i", 0.3435, 0, 0.9761]], "relaxed_in": "r²SCAN+rVV10", "starting_structure": "a calculated one from the Alexandria database"}, "values": {"refractive_index_at_long_wavelengths": 2.22, "electronic_permittivity": 4.95, "refractive_index_at_589_nm": 2.5, "refractive_index_at_589_nm_by_polarisation": {"at 26° from a": 2.08, "at 58° from c": 2.18, "along b": 3.1}, "birefringence_at_long_wavelengths": 0.541, "birefringence_at_589_nm": 1.018, "abbe_number": null, "onset_of_direct_absorption_at_1_per_μm_eV": 2.69, "onset_above_band_gap_eV": 0.01, "onset_of_direct_absorption_at_10_per_μm_eV": 2.69, "direct_absorption_at_589_nm_per_μm": 0, "efficiency_of_an_ideal_solar_cell_0.5_μm_thick_by_direct_absorption_percent": 9.0}, "ground_state": {"method": "r²SCAN+rVV10", "program": "dft", "energy_above_hull_meV_per_atom": 46, "magnetic_order": "none"}, "notes_on_the_results": {"notes": ["Every transition is moved up by 0.45 eV, which makes the least direct gap 2.69 eV, as in HSE06. That is also its band gap, to within 0.02 eV.", "The transition across r²SCAN+rVV10's least direct gap, at a point near k = (0.05, 0.51, 0.45), is allowed: its Kane energy 2|p|²/m is 6.51 eV, as a mean over polarisations.", "Some polarisation reaches 1 per μm at 2.69 eV, and at 3.68 eV all of them do, a spread of 0.99 eV. The first polarisation lies along b and the last nearly perpendicular to the bc plane, 90° apart.", "Up to 10 eV, the mean ε₂, smoothed by 0.1 eV, has peaks of 6.5 at 3.1 eV, 5.8 at 5.7 eV and 5.0 at 8.0 eV.", "The mean index rises by 0.5167 from 656 to 486 nm, for an Abbe number of 2.9, which doesn't count, since the crystal absorbs at or near those wavelengths.", "Sunlight (AM1.5G) offers 4.2 mA/cm² above the band gap of 2.68 eV, of which a film 500 nm thick on a mirror, with no reflection at its front, absorbs 4.1. With only the radiative loss of a perfect absorber with that gap, a film's efficiency would be 9.0%."]}, "run_times": {"this_property": ["HSE06 single point with band energies (9 atoms, 30 k-points, bands at 4 k-points): 14 s on 16 vCPUs (Intel Xeon).", "r²SCAN+rVV10 single point with independent-particle optics (9 atoms, 60 k-points, 98 bands, k·p interpolation between the k-points): 23 s on 4 vCPUs (AMD EPYC).", "r²SCAN+rVV10 single point with independent-particle optics (9 atoms, 60 k-points, 1 k-point for the optics, 24 empty bands): 30 s on 4 vCPUs (Intel Xeon).", "Together these used 7.3 vCPU-minutes."]}}